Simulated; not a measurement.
{"formula": "RbRhF4", "space_group": "I4/mcm", "property": "electric field gradients and quadrupole couplings", "method": {"name": "r²SCAN", "program": "dft", "known_error": "In our tests on 74 crystals, 83 quadrupole couplings of various elements lay typically 10% from the measured ones, and within 25% four times in five, though small ones can be far off."}, "notes": ["The gradients are for atoms at rest. Vzz is the tensor's principal value of largest size. A coupling is the size of eQVzz/h, for the isotope's tabulated quadrupole moment Q (Stone, IAEA, INDC(NDS)-0833, 2021). A site's number counts its element's sites in the structure's order."], "caution": "The crystal's structure or ground state is in some doubt; see the notes after the results.", "values": {"sites": {"Rb": {"Vzz_1e21_V_per_m2": 1.22, "asymmetry": 0.0, "Vzz_axis": "along c", "isotope": "87Rb", "quadrupole_coupling_size_MHz": 3.95, "highest_NQR_line_MHz": 1.97}, "Rh": {"Vzz_1e21_V_per_m2": -12.1, "asymmetry": 0.0}, "F1": {"Vzz_1e21_V_per_m2": 15.0, "asymmetry": 0.0}, "F2": {"Vzz_1e21_V_per_m2": 19.4, "asymmetry": 0.35}}}, "structure": {"cell": {"a": 5.333, "c": 13.088}, "sites": [["Rb", "4b", 0, 0.5, 0.25], ["Rh", "4c", 0, 0, 0], ["F", "8f", 0, 0, 0.1502], ["F", "8h", 0.1667, 0.6667, 0]], "relaxed_in": "r²SCAN", "starting_structure": "a calculated one, made by putting other elements into a structure from the Materials Project or the Crystallography Open Database and relaxing it with the learned potential PET-OMat"}, "ground_state": {"method": "r²SCAN", "program": "dft", "energy_above_hull_meV_per_atom": 14, "magnetic_order": "none"}, "notes_on_the_results": {"notes": ["The remaining notes are on the crystal's structure and ground state.", "Another structure of this formula, one from Alexandria in space group C2/c, lies 13 meV per atom below the crystal.", "In our tests on compounds of Rh, Ir, Pd, Pt or Au with oxygen or a halogen, so narrow a gap in r²SCAN was typically 45 to 65% narrower than HSE06's, which may itself be too wide."]}, "run_times": {"this_property": ["r²SCAN single point with electric field gradients (12 atoms, 200 k-points): 12 s on 4 vCPUs (Intel Xeon)."]}}